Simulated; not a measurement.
{"formula": "Sr3CoTi2O9", "space_group": "P-3m1", "property": "surface energy and band edges", "of": {"face": "(0 1 -1 1)", "terminations": ["CoTi2O6, with Sr3O3 at 1.93 Å beneath it as cut", "Sr3O3, with CoTi2O6 at 1.93 Å beneath it as cut"]}, "method": {"name": "r²SCAN+U (U = 2.3 eV on Co and 1.4 eV on Ti) on a slab", "program": "dft"}, "notes": ["The cut breaks 26.9 Sr–O (2.70 to 2.75 Å), 4.5 Ti–O (1.94 to 1.96 Å) and 2.2 Co–O (1.88 Å) bonds per nm², for the two new faces together.", "The slab's two sides differ, so its energy and stress are their means, and any pair of numbers is in the order of the terminations.", "In the slab, the orbitals that have a U started from the crystal's own filling. The free atoms were slightly shaken. The outer ions' other fillings weren't searched, and one may lie lower.", "The slab is bare and stoichiometric. A learned potential (PET-OMat) chose its cut and starting positions, from which r²SCAN+U relaxed it, with its middle held.", "The remaining notes are on the crystal's structure and ground state.", "In our tests on oxides, the gap in r²SCAN with a U missed measured ones by 0.5 eV on average, and was about as often too wide as too narrow.", "r²SCAN+U can choose the wrong magnetic order, or give one to a crystal that really has none."], "caution": "Some of these results are doubtful; see the notes after them.", "structure": {"cell": {"a": 5.451, "c": 6.68}, "sites": [["Sr", "1a", 0, 0, 0], ["Sr", "2d", "1/3", "2/3", 0.3374], ["Co", "1b", 0, 0, 0.5], ["Ti", "2d", "1/3", "2/3", 0.829], ["O", "3e", 0.5, 0, 0], ["O", "6i", 0.1631, 0.8369, 0.6624]], "relaxed_in": "r²SCAN+U (U = 2.3 eV on Co and 1.4 eV on Ti)", "starting_structure": "a calculated one from the Alexandria database", "slab": {"atoms": 60, "thickness_A": 15.4, "surface_cell": {"a": 5.45, "b": 8.62, "gamma": 108.4}}}, "values": {"mean_surface_energy_J_per_m2": null, "ionisation_energy_eV": null, "electron_affinity_eV": null}, "ground_state": {"method": "r²SCAN+U", "program": "dft", "energy_above_hull_meV_per_atom": 24, "magnetic_order": "antiferromagnetic"}, "notes_on_the_results": {"notes": ["The slab, or the cell that it's set against, may not have kept the crystal's state of spins and orbitals. So its figures are unreliable, and none is given as a value."], "on_the_method": {"known_error": "None applies, since it gives no value."}}, "run_times": {"this_property": ["The learned potential PET-OMat, first guess at the structure, which DFT may not use (30 atoms): 13 s on 4 vCPUs (AMD EPYC).", "The learned potential PET-OMat, screening and relaxations of candidate slabs, 4 runs: from 51 s (at most 96 atoms, 1 face) to 7.6 min (at most 200 atoms, 6 faces) on 16 vCPUs, summing to 15 min.", "r²SCAN+U single point, 13 runs (spin-polarised): from 39 s (30 atoms, 54 k-points) to 16 min (150 atoms, 9 k-points, cell with vacuum) on 16 vCPUs, summing to 54 min.", "r²SCAN+U single point, 2 runs (spin-polarised, cell with vacuum): 40 min (90 atoms, 70 k-points) and 59 min (150 atoms, 49 k-points) on 32 vCPUs (Intel Xeon).", "r²SCAN+U relaxation in a fixed cell, 6 runs (spin-polarised): from 81 s (30 atoms, 54 k-points, 6 steps) to 11 min (90 atoms, 4 k-points, cell with vacuum, 21 steps) on 16 vCPUs, summing to 29 min.", "r²SCAN+U single point with band energies (30 atoms, 24 k-points, bands at 1 k-point, spin-polarised): 10 s on 16 vCPUs (AMD EPYC).", "HSE06 single point with band energies (30 atoms, 24 k-points, bands at 4 k-points, spin-polarised): 4.5 min on 16 vCPUs (Intel Xeon).", "Together these used 80 vCPU-hours.", "These runs were for 4 cuts of its faces together."]}}